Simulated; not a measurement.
{"formula": "Na2CrVSe4", "space_group": "P2/m", "property": "magnetic ground state among collinear orders", "method": {"name": "r²SCAN", "program": "dft", "known_error": "On insulators without a U in our tests, it told rightly whether a magnet has a net moment or is an antiferromagnet in 124 of 135, missed measured ordered moments by 0.4 μB on average, and gave an order to 9 of 22 that really have none. Its competing phases and elements may have used any of our builds. Put on one zero, their energies agreed within 0.13 meV per atom in nine of ten, but about one magnetic run in fifty ended in another state."}, "notes": ["The moments are spins alone, and a site's is that within a sphere whose radius is about 0.4 of its atom's shortest bond.", "A label such as Se1 counts that element's sites, in the structure's order."], "caution": "Some of these results are doubtful; see the notes after them.", "structure": {"cell": {"a": 6.544, "b": 3.739, "c": 7.155, "beta": 107.68}, "sites": [["Na", "1a", 0, 0, 0], ["Na", "1e", 0.5, 0.5, 0], ["Cr", "1f", 0, 0.5, 0.5], ["V", "1g", 0.5, 0, 0.5], ["Se", "2m", 0.2316, 0, 0.7048], ["Se", "2n", 0.2622, 0.5, 0.294]], "relaxed_in": "r²SCAN", "starting_structure": "a calculated one from the Alexandria database"}, "values": {"magnetic_order": "ferromagnetic", "kind_of_order_is_decided_in_this_method": false, "net_moment_μB_per_formula_unit": 5.0, "magnetisation_T": 0.35, "site_moments_μB": {"Cr": 2.99, "V": 1.88, "Se1": -0.08, "Se2": -0.08}, "list_of_orders": [{"order": "parallel spins", "energy_meV_per_magnetic_atom": 0}, {"order": "spins opposed in none of the Cr–Cr pairs at 3.74 Å, none of the V–V pairs at 3.74 Å, none of the Cr–V pairs at 3.77 Å, all at 7.15 Å and all of the Cr–Cr pairs at 7.15 Å", "energy_meV_per_magnetic_atom": 0.8}, {"order": "spins opposed in none of the Cr–Cr pairs at 3.74 Å, none of the V–V pairs at 3.74 Å, half of the Cr–V pairs at 3.77 Å, half at 7.15 Å and all of the Cr–Cr pairs at 7.15 Å", "energy_meV_per_magnetic_atom": 16.2}, {"order": "spins opposed in all of the Cr–Cr pairs at 3.74 Å, none of the V–V pairs at 3.74 Å, half of the Cr–V pairs at 3.77 Å, half at 7.15 Å and all of the Cr–Cr pairs at 7.15 Å", "energy_meV_per_magnetic_atom": 25}, {"order": "Cr opposed to V (spins opposed in none of the Cr–Cr pairs at 3.74 Å, none of the V–V pairs at 3.74 Å, all of the Cr–V pairs at 3.77 Å, all at 7.15 Å and none of the Cr–Cr pairs at 7.15 Å)", "energy_meV_per_magnetic_atom": 40}]}, "ground_state": {"method": "r²SCAN", "program": "dft", "energy_above_hull_meV_per_atom": 1}, "notes_on_the_results": {"notes": ["By their coarse meshes of k-points, the list's energies can be several meV off.", "The magnetic order is undecided, since the lowest states are too close to rank with confidence. One of them has opposed spins and no net moment, and the values are for another.", "This is the lowest state found from 14 collinear starts. The list's distances and energies, per Cr or V atom, are from rougher runs with fewer k-points, on the structure relaxed from parallel spins. With the full k-points, and relaxed only where that promised a gain, the best other state lies 0.8 meV per Cr or V atom higher. The gap depends on the order: in r²SCAN and on the same k-points, another state, with opposed spins and no net moment, has a gap that is 0.08 eV wider. The list leaves out further states, from +16.5 up.", "Calculated moments can open a gap as narrow as this crystal's in one that is really a metal, as r²SCAN's do in TaSe₂, though a real gap may also be wider."]}}